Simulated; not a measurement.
{"title": "Infrared bands before and after a step. Si₂H₆(g) → SiH₃* + SiH₃*, at the two atoms of one dimer (bare Si and bare Si) on otherwise H-covered Si₀.₅Ge₀.₅(001)-2×1", "sort": "dissociative adsorption", "process": "epitaxy on Si₀.₅Ge₀.₅ from the vapour, or its doping, pretreatment or contamination", "equation": "Si₂H₆(g) → SiH₃* + SiH₃*", "surface": "H-covered Si₀.₅Ge₀.₅(001)-2×1: rows of dimers, eight to a cell. Each dangling bond bears H, except at the reacting site. The site is the two atoms of one dimer (Si and Si), which are bare. What it costs to uncover a site isn't counted. In the equation, * marks a group on the surface.", "molecules": ["disilane"], "series": [{"series": "dissociative adsorption, as the crystal changes (reaction: Si₂H₆(g) → SiH₃* + SiH₃*; face: (001)-2×1; cover of the other sites: H; site: the two atoms of one dimer)", "what_changes": "the crystal", "here": "Si₀.₅Ge₀.₅, at the two atoms of one dimer (bare Si and bare Si)"}, {"series": "dissociative adsorption, as the strain changes (reaction: Si₂H₆(g) → SiH₃* + SiH₃*; crystal: Si₀.₅Ge₀.₅; face: (001)-2×1; cover of the other sites: H; at the two atoms of one dimer (bare Si and bare Si))", "what_changes": "the strain", "here": "none"}, {"series": "dissociative adsorption, as the reaction changes (crystal: Si₀.₅Ge₀.₅; face: (001)-2×1; cover of the other sites: H; at the two atoms of one dimer (bare Si and bare Si))", "what_changes": "the reaction", "here": "Si₂H₆(g) → SiH₃* + SiH₃*"}], "method": {"structures": "The slab has 7 atomic layers, and was built at the weighted mean of the r²SCAN+rVV10 lattice constants of Si and Ge. Its atoms are in one fixed random arrangement, apart from the site's, and other arrangements would give other values. Its lowest two layers are held, as is the underside's ending of H. The top's reconstruction and cover were chosen, and weren't tested against others. A learned potential (or in a few steps a rule) proposed the step's product, and r²SCAN+rVV10 in our DFT code relaxed it and the surface before the step. Lower forms may exist. The periodic cell is 15.69 by 15.69 Å at 90°, with about 10 Å of vacuum along z. For this record each method relaxed all but the 64 held atoms again, in that same cell, by our quasi-Newton optimiser on VASP's forces, to 0.015 eV/Å unless a doubt says otherwise.", "dft": "Plane-wave PAW DFT in VASP 6.6.1, with a cutoff of 520 eV, the single k-point (0.25, 0.25), Gaussian smearing of 0.02 eV, a dipole correction, and no spin unless a note says so. The slab's Ge has no semicore shells, but for some or all of the atoms that move. A value is r²SCAN+rVV10's unless it names another method.", "vibrations": "Each method's force constants are from central differences of its forces, at ±0.03 Å, or ±0.015 Å for an H on C, N, O, F or another H. Only the atoms whose positions are listed move: the added and the reacting groups, some other groups whose bond to H the step stretches, shortens or turns, and some of the atoms that hold them. The others are held in place, and atoms that a translation of the slab relates share their constants.", "bands": "A band gathers nearby modes with one assignment, and gives their summed intensity and their mean wavenumber, weighted by the intensities of r²SCAN+rVV10's modes. Another method's modes, and those with every moving H replaced by D, are matched by overlap, and left out where that is poor. Modes under 300 cm⁻¹ aren't given, nor the slab's own, nor most that are dark because like groups move out of phase. A band's coupling is the kinetic energy that the held neighbours would have as free masses, as a share of its own. It's stated from 4%, where the band is less sure, and the band is left out from 8%, or from 30% for a ligand's own motion. Some that are given still lie among the slab's own phonons, and would mix with them.", "assignments": "Our code makes the assignments, by each bond's share of the potential energy and the bends' kinetic energies. Shares are rough for bends, and for bonds in a ring or a bridge, so a name with a share under half is unsure too. “On” lists a group's bonded neighbours, and a dash says nothing of a bond's order. Symmetric and antisymmetric compare a bridge's bonds to like atoms, and otherwise the like bonds of the atom that is named first. A force constant is the Cartesian one between the bond's two atoms, along the bond, and not a valence one.", "intensities": "An intensity is the usual double-harmonic one, per mole of cells, for only the named directions of the field. The normal one is from the slope of the whole cell's dipole, so it includes the slab's screening, and is that for a field in the vacuum. That slope is found from the forces in fields of ±0.1 V/Å. The in-plane one sums both directions, from PBEsol's Born charges by perturbation theory, with no dipole correction. These are rough on so few k-points, and what their sum misses zero by is taken off the slab's own heavy atoms. ", "anharmonicity": "“With anharmonicity” is an estimate for stretches of H, which takes each bond as a Morse oscillator whose exponent is from DFT's forces at ±0.06 Å, with one exponent for all of a carbon's H. It's rough for hydrogen-bonded groups."}, "known_errors": ["Against 31 measured bands of groups on semiconductors, r²SCAN+rVV10's wavenumbers (with anharmonicity for stretches of H, and otherwise harmonic) are a median 0.6% off, or 12 cm⁻¹, with 12 too high. 30 are within 6%, and the worst is 7% off. Of 23 differences of 20 cm⁻¹ or more between like bands, 23 have the right sign, and their median error is 30%. That passed our marks, which were a median of 2.5%, nine in ten within 6%, four signs in five, and differences to 50%.", "Intensities weren't checked on surfaces. In 21 measured bands of 8 small gases, r²SCAN+rVV10's are a median 18% off, and lie between 0.7 and 1.6 times the measured ones, which are themselves unsure by 10 to 20%.", "On 10 structures, letting one more shell of atoms move moved the bands above 1200 cm⁻¹ by a median of under 0.1% (at most 0.9%), and moved or split the lower ones by a median 0.7% (at most 7.4%). The former's intensities of over 10 km/mol changed by a median of under 1% (at most 87%).", "On 10 structures, a cutoff of 800 eV with finer grids (or on a metal a finer k-mesh and semicore shells) moved the bands above 1200 cm⁻¹ by a median 0.4% (at most 0.9%), and moved or split the lower ones by a median 0.2% (at most 2.1%). The former's intensities of over 10 km/mol changed by a median 3% (at most 25%).", "Wavenumbers are unscaled, and are for this one structure at rest, with its periodic images moving in phase. Overtones, Fermi resonances, line widths, temperature, other conformers and sites, and coupling to groups that are held are all left out."], "after_the_step": {"moving_atoms": "Si₄H₆", "modes_given": "18 of 30", "bands": [{"assignment": "antisymmetric Si–H stretch of SiH₃ on Si", "at": "Si159 Si160", "modes": 4, "harmonic_per_cm": {"r²SCAN+rVV10": 2208, "rev-vdW-DF2": 2140, "PBEsol": 2142}, "range_per_cm": [2205, 2211], "with_anharmonicity_per_cm": 2131, "harmonic_with_D_per_cm": 1596, "bond_Å": {"r²SCAN+rVV10": 1.486, "rev-vdW-DF2": 1.497, "PBEsol": 1.501}, "force_constant_eV_per_Å2": 16.5}, {"assignment": "symmetric Si–H stretch of SiH₃ on Si", "at": "Si159 Si160", "modes": 2, "harmonic_per_cm": {"r²SCAN+rVV10": 2194, "rev-vdW-DF2": 2124, "PBEsol": 2123}, "with_anharmonicity_per_cm": 2117, "harmonic_with_D_per_cm": 1561, "bond_Å": {"r²SCAN+rVV10": 1.486, "rev-vdW-DF2": 1.498, "PBEsol": 1.501}, "force_constant_eV_per_Å2": 16.5}, {"assignment": "antisymmetric deformation of SiH₃ on Si", "at": "Si159 Si160", "modes": 4, "harmonic_per_cm": {"r²SCAN+rVV10": 935, "rev-vdW-DF2": 904, "PBEsol": 886}, "range_per_cm": [933, 938], "harmonic_with_D_per_cm": 670}, {"assignment": "umbrella of SiH₃ on Si", "at": "Si159 Si160", "modes": 2, "harmonic_per_cm": {"r²SCAN+rVV10": 856, "rev-vdW-DF2": 829, "PBEsol": 804}, "range_per_cm": [849, 865], "by_field_per_cm": {"normal": 865, "in_plane": 849}, "harmonic_with_D_per_cm": 638}, {"assignment": "rock of SiH₃ on Si", "at": "Si159 Si160", "share_percent": 77, "mixed_with": "motion of the slab's own bonds (20%)", "modes": 4, "harmonic_per_cm": {"r²SCAN+rVV10": 516, "rev-vdW-DF2": 499, "PBEsol": 488}, "range_per_cm": [511, 530], "harmonic_with_D_per_cm": 409, "normal_intensity_km_per_mol": {"r²SCAN+rVV10": 0.9, "rev-vdW-DF2": 0.9, "PBEsol": 0.8}}, {"assignment": "Si–Si stretch of SiH₃ on Si", "at": "Si159 Si160", "share_percent": 73, "mixed_with": "motion of the slab's own bonds (25%)", "modes": 2, "harmonic_per_cm": {"r²SCAN+rVV10": 465, "rev-vdW-DF2": 449, "PBEsol": 451}, "harmonic_with_D_per_cm": 463, "normal_intensity_km_per_mol": {"r²SCAN+rVV10": 0.0, "rev-vdW-DF2": 0.0, "PBEsol": 0.1}, "bond_Å": {"r²SCAN+rVV10": 2.333, "rev-vdW-DF2": 2.345, "PBEsol": 2.337}, "force_constant_eV_per_Å2": 9.2}], "agreement": "rev-vdW-DF2's wavenumbers lie a mean 3.2% below r²SCAN+rVV10's, and it agrees on the order of 2 of 2 pairs of bands 20 to 200 cm⁻¹ apart. PBEsol's wavenumbers lie a mean 4.3% below r²SCAN+rVV10's, and it agrees on the order of 2 of 2 pairs of bands 20 to 200 cm⁻¹ apart.", "positions_Å": "Si11 8.64 7.92 13.94; Si12 11.04 7.88 13.94; Si159 7.77 7.95 16.10; Si160 11.88 7.96 16.11; H161 11.57 6.70 16.83; H162 13.36 8.14 16.08; H163 11.28 9.10 16.86; H164 6.30 7.81 16.05; H165 8.33 6.82 16.89; H166 8.11 9.22 16.80"}, "difference_spectrum": {"about": "r²SCAN+rVV10's harmonic spectrum of the moving groups alone, after the step less before, for a field along the normal, with Gaussian lines 20 cm⁻¹ wide at half height. These are its largest peaks above 1000 cm⁻¹ that come from the bands given, each as the km/mol of one line of the same height. A band that only shifts makes a loss beside a gain, though one of the two can be too low or too weak to be listed. Gases aren't included. Nor are any groups that were held, whose intensities can change by as much or more, as an adsorbate screens or turns them.", "peaks": [{"per_cm": 2197, "mostly": "symmetric Si–H stretch of SiH₃ on Si"}]}, "notes": ["No bands were calculated before the step, where the reacting site has only bare atoms."], "run_times": ["r²SCAN+rVV10 relaxation in VASP, after a rough warm-up in PBEsol (166 atoms): 1,969 s on 32 vCPUs (AMD EPYC).", "r²SCAN+rVV10 force constants and dipole derivatives by finite differences in VASP, after a rough warm-up in PBEsol, 3 runs (166 atoms): 6,317 to 12,277 s each on 32 vCPUs (AMD EPYC).", "r²SCAN+rVV10 forces in two fields along the normal in VASP, after a rough warm-up in PBEsol (166 atoms): 1,286 s on 32 vCPUs (AMD EPYC).", "rev-vdW-DF2 relaxation in VASP, after a rough warm-up in PBEsol (166 atoms): 1,419 s on 16 vCPUs (AMD EPYC).", "rev-vdW-DF2 force constants and dipole derivatives by finite differences in VASP, after a rough warm-up in PBEsol, 2 runs (166 atoms): 9,003 to 12,112 s each on 16 vCPUs (AMD EPYC).", "rev-vdW-DF2 forces in two fields along the normal in VASP, after a rough warm-up in PBEsol (166 atoms): 1,187 s on 16 vCPUs (AMD EPYC).", "PBEsol relaxation in VASP, after a rough warm-up in PBEsol (166 atoms): 539 s on 16 vCPUs (Intel Xeon).", "PBEsol force constants and dipole derivatives by finite differences in VASP, after a rough warm-up in PBEsol, 2 runs (166 atoms): 4,763 to 7,196 s each on 16 vCPUs (AMD EPYC).", "PBEsol Born charges by perturbation theory in VASP, after a rough warm-up in PBEsol (166 atoms): 2,556 s on 16 vCPUs (Intel Xeon).", "PBEsol forces in two fields along the normal in VASP, after a rough warm-up in PBEsol (166 atoms): 637 s on 16 vCPUs (AMD EPYC)."]}